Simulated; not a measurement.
{"formula": "TlCuThSe3", "space_group": "Cmcm", "property": "doping limits", "method": {"name": "r²SCAN+rVV10 supercells of the charged native defects, at one k-point, corrected for their size, and set against HSE06's band edges", "program": "VASP 6.6.1, with our DFT code for the band edges and the permittivity, and pydefect 0.10.1 for the correction", "known_error": "Where two crystals' limits differed by 0.75 eV or more, the one with the lower value had reached the higher measured carrier density in 26 of 26 p-type pairs, mostly against three oxides, and 36 of 47 n-type ones, and in wide gaps the limits can be too hopeful by 0.7 eV or more."}, "notes": ["A limit is the Fermi level at which the first of these native defects costs nothing, and says nothing of whether a dopant dissolves or is shallow.", "The remaining notes are on the crystal's structure and ground state.", "r²SCAN+rVV10 puts Cu's and Ag's filled d levels too high, so such a compound's gap is typically 0.6 to 1.1 eV too narrow, and can close."], "structure": {"cell": {"a": 4.173, "b": 14.232, "c": 10.887}, "sites": [["Tl", "4c", 0, 0.2518, 0.25], ["Cu", "4c", 0, 0.5343, 0.25], ["Th", "4a", 0, 0, 0], ["Se", "4c", 0, 0.9328, 0.25], ["Se", "8f", 0, 0.367, 0.5664]], "relaxed_in": "r²SCAN+rVV10", "starting_structure": "a measured one from the Crystallography Open Database"}, "values": {"host_band_gap_eV": 2.26, "p_type_limit_above_valence_band_eV": 0.06, "n_type_limit_below_conduction_band_eV": 0.8, "growth_for_these_limits": "the best for each doping", "are_only_lower_bounds": true}, "ground_state": {"method": "r²SCAN+rVV10", "program": "our DFT code", "energy_above_hull_meV_per_atom": 0, "magnetic_order": "none"}, "notes_on_the_results": {"notes": ["The limits are from vacancies of Tl, Cu, Th and Se; interstitial Tl, Cu, Th and Se; the antisites Se on Cu, Se on Th, Se on Tl, Cu on Se, Th on Se, Th on Cu, Th on Tl, Tl on Se, Tl on Cu, Cu on Th and Tl on Th. Net charges are in brackets, with any spin. With its electrons paired, each is taken at its usual charges, or, if it has none, at growing charges of both signs, up to one that is too great for it, and beyond 4 only as far as its ions' full charges lead. Unpaired electrons are tried where one of those states has a level for them. A listed state needn't be the defect's stable one anywhere in the gap, and at a high charge may include carriers that the host traps beside it. The supercell has 48 atoms, and its images lie 9.5 Å apart. There, at one mean-value k-point, away from Γ, VASP relaxed 137 defect structures with PBEsol, and then, with r²SCAN+rVV10, each defect's best at each charge that it held. A relaxation stops, often at its first step in the second functional, once it is predicted to gain under 4 meV more in the first or 8 meV in the second, and that gain is counted. One that runs out of steps may have up to 50 meV left. The size correction (after Kumagai and Oba) uses a static permittivity of 15 to 21 by axis.", "Aligned by the mean electrostatic potential, HSE06's valence-band top lies 0.33 eV below r²SCAN+rVV10's, and its conduction-band bottom 0.05 eV above r²SCAN+rVV10's, whose gap is 1.88 eV with the supercell's settings. These values leave out spin–orbit coupling, which narrows the ground state's gap by 0.02 eV. The chemical potentials are bounded by the crystal's competing phases, calculated in our DFT code with r²SCAN+rVV10 at 0 K. Any lower form of its own formula is ignored.", "p-type limit: 0.06 eV, counted from the valence-band top into the gap. With the Fermi level there, interstitial Cu (+) costs nothing. By HSE06's edges that is too near the edge to tell whether p-type doping is hindered. This is in the growth that favours p-type doping most, with chemical potentials, counted from the elements at 0 K, of −0.62 eV for Tl, −0.32 eV for Cu, −5.93 eV for Th and −0.15 eV for Se, in equilibrium with solid TlCu₂Se₂ from the Materials Project, solid Tl₄ThSe₄ from Alexandria and solid Th₂Se₅ from the Materials Project. The limit depends on how stable solid Tl₄ThSe₄ really is, for which only a predicted structure was used.", "In that growth, with the Fermi level at the valence-band top, the formation energies, in the order in which the donors would pin it, are −0.06 eV for interstitial Cu (+), 0.27 eV for Th on Tl (3+), 0.31 eV for Tl on Cu (2+), 0.57 eV for interstitial Tl (3+), 0.66 eV for interstitial Tl (2+, spin 1/2), 1.30 eV for Tl on Se (3+), 1.83 eV for interstitial Th (4+), 1.70 eV for Se on Cu (3+), 0.58 eV for interstitial Tl (+), 1.63 eV for the Se vacancy (2+), 1.66 eV for Th on Tl (2+, spin 1/2), 5.43 eV for Th on Se (6+), 2.84 eV for Th on Cu (3+), 2.90 eV for interstitial Th (3+, spin 1/2), 5.31 eV for Th on Se (5+, spin 1/2), 1.07 eV for Tl on Cu (+, spin 1/2), 2.15 eV for Tl on Se (2+, spin 1/2), 1.09 eV for Se on Cu (+), 5.35 eV for Th on Se (4+), 1.74 eV for Se on Tl (+), 3.72 eV for Th on Cu (2+, spin 1/2), 6.33 eV for Th on Se (3+, spin 1/2), 2.59 eV for the Se vacancy (+, spin 1/2), 3.14 eV for Tl on Se (+), 3.21 eV for Cu on Se (+), 7.51 eV for Th on Se (2+, spin 1) and 8.99 eV for Th on Se (+, spin 3/2). Where a defect costs more at a greater charge, by these energies it never takes that charge with the Fermi level in the gap. Interstitial Cu (+) has 3 Se at 2.37 Å.", "n-type limit: 0.80 eV, counted from the conduction-band bottom into the gap. With the Fermi level there, the Cu vacancy (−) costs nothing. This is in the growth that favours n-type doping most, with chemical potentials, counted from the elements at 0 K, of −0.25 eV for Tl, 0.00 eV for Cu, −4.19 eV for Th and −0.96 eV for Se, in equilibrium with elemental Cu, solid Tl₄ThSe₄ from Alexandria and solid ThSe₂ from the Materials Project.", "In that growth, with the Fermi level at the conduction-band bottom, the formation energies, in the order in which the acceptors would pin it, are −0.80 eV for the Cu vacancy (−), −1.65 eV for Tl on Th (3−), −1.91 eV for the Th vacancy (4−), −0.47 eV for the Tl vacancy (−), −1.38 eV for Cu on Th (3−), −0.51 eV for Tl on Th (2−, spin 1/2), −0.86 eV for Se on Th (4−), −0.63 eV for the Th vacancy (3−, spin 1/2), −0.10 eV for Se on Th (5−, spin 1/2), 0.02 eV for Cu on Th (2−, spin 1/2), 0.25 eV for Se on Th (6−), 0.21 eV for Se on Th (3−, spin 1/2), 1.06 eV for interstitial Se (2−), 0.69 eV for Tl on Th (−), 1.52 eV for Se on Th (2−), 2.56 eV for Cu on Se (3−), 2.58 eV for the Se vacancy (3−, spin 1/2), 2.84 eV for Tl on Se (3−), 2.43 eV for the Se vacancy (2−), 2.62 eV for Tl on Se (2−, spin 1/2), 2.64 eV for Cu on Se (2−, spin 1/2), 1.70 eV for interstitial Se (−, spin 1/2), 8.95 eV for Th on Se (5−, spin 3/2), 8.35 eV for Th on Se (4−, spin 1), 8.04 eV for Th on Se (3−, spin 3/2), 2.80 eV for Tl on Se (−, spin 1), 2.84 eV for the Se vacancy (−, spin 1/2), 2.87 eV for Cu on Se (−), 3.47 eV for Se on Th (−, spin 1/2), 7.84 eV for Th on Se (2−, spin 1) and 7.87 eV for Th on Se (−, spin 1/2). Where a defect costs more at a greater charge, by these energies it never takes that charge with the Fermi level in the gap. Around the Cu vacancy (−), its 4 nearest Se (at first 2.44 to 2.54 Å away) move about 0.15 Å outwards.", "Se on Cu (2+), Se on Th (2+), Se on Th (+), Se on Tl (3+), Se on Tl (2+), Cu on Se (3+) and Cu on Se (2+) are left out, since each doesn't hold that charge here, and takes electrons from the valence band or from distant atoms. Whether a defect holds a charge was tested only in PBEsol or r²SCAN, so a state that is left out might be held with the Fermi level between r²SCAN's band edge and HSE06's. The p-type limit lies beyond r²SCAN's own band edge, so such a state could pin the Fermi level sooner. Cu on Tl wasn't calculated, being neutral at the ions' usual charges. But such an added ion may take another charge, so a limit may be too hopeful. A hole or an electron in a wide orbital that is made of a band's own states is taken to move with that band's edge from r²SCAN to HSE06. The formation energies above include that change, which is 0.33 eV for Se on Th (−, spin 1/2) and 0.05 eV for Th on Se (5−, spin 3/2)."]}, "run_times": {"this_property": ["Our DFT code, r²SCAN single point, 2 runs (12 atoms): 15 s (48 k-points) and 26 s (144 k-points) on 4 vCPUs (AMD EPYC).", "Our DFT code, r²SCAN single point with band energies (12 atoms, 48 k-points, bands at 52 k-points): 11 s on 16 vCPUs (AMD EPYC).", "Our DFT code, r²SCAN single point with band energies (12 atoms, 48 k-points, bands at 16 k-points): 23 s on 4 vCPUs (AMD EPYC).", "Our DFT code, HSE06 single point with band energies (12 atoms, 48 k-points, bands at 2 k-points): 3.6 min on 16 vCPUs (Intel Xeon).", "Our DFT code, r²SCAN single point with band energies (12 atoms, 81 k-points, bands at 4 k-points): 17 s on 4 vCPUs (Intel Xeon).", "Our DFT code, r²SCAN DFPT Γ-point phonons, permittivity and Born charges with their ground state (12 atoms, 81 k-points, further k-points of its own for the field's response): 50 s on 16 vCPUs (AMD EPYC).", "pydefect, finite-size charge corrections, 208 runs: 1 to 4 s each on 4 vCPUs, summing to 5.7 min.", "Its runs, timed or not, include those on the perfect crystal, and any on an element, but not those behind its hull of competing phases."]}}